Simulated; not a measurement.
{"material": "amorphous SiO₂/largely crystalline HfO₂ with an oxide layer of 50% Ce and 50% Mg", "family": "dipole layers between amorphous silica and largely crystalline hafnia", "design": {"dopant": "Ce", "codopant": "Mg", "share": 50}, "added_cations_1e14_per_cm2": {"Ce": 3.63, "Mg": 3.63}, "method": "Learned potentials made this structure. NEP89 quenched the two films, and PET-MAD relaxed them, and then, with every mass set to 25 u, melted the middle of the stack at 5000 K, held it at 3200 K for 4.5 ps, cooled it to 1400 K in 9 ps and then to 100 K, and relaxed it. r²SCAN at 500 eV (PAW, Γ point, dipole correction) then relaxed it for up to 12 steps, towards 0.12 eV/Å. Atoms tagged 0 stayed where the potentials put them, and those tagged 2 moved as one body. The undoped stacks' and crystalline oxides' values were calculated beforehand in the DFT code, with the same PAW files. A threshold shift is the vacuum step of a blank, which is the same stack with a layer of HfO₂, less this stack's.", "check_against_measurements": "This method missed its check: for six elements, differences between mean shifts were 0.32 V off, where 0.25 was allowed and predicting no change gives 0.44. That supports a large change's direction, and not its size. The other quantities are unchecked. No measured shift was compared for Ce.", "limits": "There is no silicon channel, gate metal or fixed charge, and the layer was put at the interface by hand. The potentials have no explicit long-range electrostatics. PET-MAD's energies favour large dipoles more than r²SCAN's do, so it probably exaggerates differences between layers. The slab's free faces can set its gap. The melt's height is fixed by an assumed volume for each oxide, which the added thickness mostly repeats.", "note": "This is one small glass. Its step scatters from glass to glass by 0.6 to 1.2 V, depending on the layer, so only the mean of many is a prediction. A state's shares are as the DFT code divides it among the atoms, and another division would give other shares.", "zero_of_the_shifts": "The blank only adds HfO₂ to HfO₂, which should shift nothing, yet its vacuum step lies 0.26 ± 0.05 V from that of the stack with no layer, for an unknown cause. So the zero of these shifts is unsure by about that much, and those from the blank were mostly more negative than the measured ones.", "threshold_shift_of_all_cells_V": {"mean": -0.422, "standard_error": 0.064, "cells": 125, "mean_from_the_stack_with_no_layer": -0.147}, "r2SCAN": {"vacuum_step_hafnia_less_silica_eV": -0.553, "slab_gap_eV": 0.636, "highest_filled_state_shares": {"O": 0.94, "Si": 0.04, "Hf": 0.0, "Mg": 0.01, "Ce": 0.01}, "lowest_empty_state_shares": {"O": 0.03, "Si": 0.0, "Hf": 0.0, "Mg": 0.0, "Ce": 0.97}, "threshold_shift_V": -0.996, "largest_force_left_eV_per_angstrom": 0.083, "dopants": {"Ce": {"effective_coordination_number": 4.07, "oxygen_bond_angstrom": 2.165, "share_of_its_oxygens_on_Si": 0.35, "share_of_its_oxygens_on_Hf": 0.59}, "Mg": {"effective_coordination_number": 4.32, "oxygen_bond_angstrom": 2.03, "share_of_its_oxygens_on_Si": 0.5, "share_of_its_oxygens_on_Hf": 0.56}}, "Si_O_Si_bridges": 41, "oxygens_on_one_Si": 14, "O_O_bonds": 0}, "structure_from_the_learned_potentials": {"cell_angstrom": [10.5, 10.5, 29.0], "elements": "O O Si O O O O O O O Si O O O Si Si O O Si Si O O Si Si O O Si O Si Si O Si Si Si Si Si O Si Si O Si O Si O O O O O Si O O O O O O Si O O O O O O O Si O O Si O O O O O Hf O O Hf O O O O O Hf Hf Hf O Hf O O O O Hf O O O Hf O O Hf Hf O O O O O O O Hf O O O Hf Hf Hf O O O O O O O O Hf O O O Hf Hf Hf O Hf O Hf O O Hf O O O O Hf Hf Hf O O O Mg O Ce Mg Mg Ce Mg Ce O O O Ce O O O O O O O", "tags": "01011101001011010000100101111100011100000000010100001111011111011111100021121221221111222221221111221121121221112112212122112112122221121122122111111111111111111111", "positions_angstrom": [[8.918, 8.432, 8.422], [10.309, 5.797, 18.459], [9.775, 1.052, 7.188], [8.208, 0.479, 12.293], [9.917, 8.182, 17.772], [6.717, 9.331, 9.928], [4.837, 8.443, 8.02], [4.461, 8.496, 11.716], [6.283, 1.078, 8.636], [0.777, 1.049, 6.601], [5.574, 2.679, 15.014], [5.702, 6.305, 5.592], [0.223, 0.394, 11.223], [5.342, 6.672, 10.034], [7.134, 6.383, 6.464], [2.582, 1.408, 14.776], [3.78, 4.45, 5.337], [2.109, 9.531, 5.476], [1.842, 8.138, 6.317], [5.511, 2.351, 7.99], [5.724, 4.214, 14.521], [2.535, 3.349, 7.29], [4.111, 5.93, 5.987], [8.702, 3.819, 10.612], [6.579, 3.515, 7.767], [2.875, 0.231, 13.794], [0.268, 1.553, 10.061], [5.77, 0.805, 11.354], [9.28, 7.818, 13.363], [9.789, 0.215, 12.534], [4.159, 5.885, 7.611], [8.142, 3.76, 7.489], [2.794, 3.078, 8.859], [10.319, 2.622, 14.531], [2.744, 4.695, 11.337], [10.368, 5.066, 12.608], [8.94, 2.442, 6.889], [2.239, 0.499, 6.174], [9.228, 8.556, 6.831], [8.087, 7.658, 6.062], [5.133, 6.892, 8.454], [8.111, 5.044, 6.464], [3.501, 2.99, 6.026], [4.367, 2.756, 9.059], [4.866, 2.257, 6.516], [9.915, 2.728, 10.775], [2.849, 6.98, 5.668], [4.314, 8.142, 14.71], [3.508, 9.333, 8.349], [3.264, 0.193, 7.455], [6.653, 6.576, 8.006], [2.259, 8.384, 7.886], [6.255, 1.983, 13.65], [1.335, 4.635, 12.156], [10.183, 1.168, 13.776], [5.692, 0.093, 9.887], [0.204, 7.961, 6.374], [2.44, 4.38, 9.744], [7.299, 3.545, 11.261], [3.092, 6.296, 11.346], [3.93, 2.31, 15.143], [3.181, 5.262, 14.855], [8.663, 4.085, 9.0], [6.645, 0.663, 12.732], [4.117, 10.127, 9.65], [9.366, 5.181, 11.299], [4.549, 6.962, 11.497], [1.752, 1.942, 9.498], [10.275, 6.538, 13.3], [9.102, 10.183, 6.579], [2.8, 1.732, 5.243], [9.939, 0.973, 8.808], [10.384, 8.074, 23.33], [1.444, 8.534, 16.183], [3.326, 2.448, 18.154], [6.884, 2.826, 23.332], [1.532, 0.185, 20.062], [1.637, 4.12, 23.704], [3.384, 1.351, 21.943], [5.162, 7.991, 19.715], [10.382, 9.326, 21.746], [3.384, 2.825, 23.33], [4.834, 6.158, 14.568], [10.231, 9.384, 19.6], [3.32, 10.355, 18.142], [8.528, 6.747, 18.591], [8.634, 1.681, 23.757], [3.384, 6.602, 21.945], [6.885, 6.601, 21.944], [8.632, 9.37, 23.704], [8.634, 5.489, 22.232], [7.005, 8.101, 17.964], [10.385, 6.604, 21.941], [1.633, 1.679, 23.755], [1.656, 1.142, 18.211], [6.117, 2.277, 16.484], [1.901, 0.801, 16.156], [10.362, 4.146, 19.557], [3.384, 8.075, 23.332], [5.134, 1.679, 23.756], [1.48, 8.14, 19.545], [1.183, 5.627, 16.446], [10.383, 1.352, 21.944], [6.96, 5.417, 18.241], [3.39, 7.709, 17.852], [5.135, 6.929, 23.756], [5.204, 6.587, 18.214], [6.883, 9.325, 21.748], [10.383, 4.076, 21.75], [5.073, 0.008, 20.026], [6.907, 9.426, 19.615], [5.104, 1.129, 18.026], [6.885, 8.074, 23.331], [5.101, 10.144, 16.457], [8.598, 5.292, 20.184], [5.13, 4.12, 23.705], [8.63, 4.121, 23.706], [10.339, 0.235, 17.98], [6.884, 1.352, 21.945], [8.615, 2.987, 18.95], [8.636, 6.929, 23.757], [5.134, 0.239, 22.232], [5.748, 6.696, 16.246], [8.642, 0.035, 20.182], [3.384, 4.075, 21.747], [3.61, 3.967, 19.579], [7.007, 3.944, 19.622], [1.633, 0.24, 22.229], [0.874, 2.97, 18.332], [5.134, 5.49, 22.232], [5.133, 9.369, 23.705], [8.632, 0.24, 22.232], [6.884, 4.074, 21.749], [1.766, 4.865, 20.093], [3.406, 9.012, 19.621], [1.632, 9.37, 23.703], [6.964, 0.45, 18.292], [8.603, 8.055, 20.021], [3.384, 9.324, 21.747], [10.384, 2.825, 23.332], [1.289, 7.178, 17.686], [1.633, 5.49, 22.232], [1.633, 6.929, 23.757], [8.307, 10.422, 16.028], [5.425, 2.743, 19.407], [8.456, 1.609, 17.371], [8.27, 7.807, 12.102], [2.396, 4.09, 16.34], [5.778, 3.951, 12.376], [4.212, 9.476, 13.268], [10.203, 9.734, 15.845], [3.358, 9.123, 16.27], [7.864, 7.641, 10.068], [1.509, 2.682, 14.527], [9.675, 2.454, 15.96], [5.123, 5.271, 20.082], [6.593, 8.946, 15.692], [9.853, 3.913, 13.655], [3.769, 5.084, 17.912], [5.461, 6.141, 12.594], [3.913, 3.816, 11.921], [8.625, 7.998, 14.834], [6.163, 9.92, 13.632], [10.13, 9.244, 13.198]]}, "structure_after_r2SCAN": {"cell_angstrom": [10.5, 10.5, 29.0], "elements": "O O Si O O O O O O O Si O O O Si Si O O Si Si O O Si Si O O Si O Si Si O Si Si Si Si Si O Si Si O Si O Si O O O O O Si O O O O O O Si O O O O O O O Si O O Si O O O O O Hf O O Hf O O O O O Hf Hf Hf O Hf O O O O Hf O O O Hf O O Hf Hf O O O O O O O Hf O O O Hf Hf Hf O O O O O O O O Hf O O O Hf Hf Hf O Hf O Hf O O Hf O O O O Hf Hf Hf O O O Mg O Ce Mg Mg Ce Mg Ce O O O Ce O O O O O O O", "tags": "01011101001011010000100101111100011100000000010100001111011111011111100021121221221111222221221111221121121221112112212122112112122221121122122111111111111111111111", "positions_angstrom": [[8.918, 8.432, 8.422], [10.613, 6.043, 18.342], [9.775, 1.052, 7.188], [8.358, 0.624, 12.245], [10.225, 8.429, 17.669], [6.72, 9.322, 9.905], [4.837, 8.443, 8.02], [4.504, 8.567, 11.681], [6.283, 1.078, 8.636], [0.777, 1.049, 6.601], [5.794, 2.863, 14.942], [5.702, 6.305, 5.592], [0.33, 0.418, 11.18], [5.381, 6.701, 10.024], [7.134, 6.383, 6.464], [2.82, 1.622, 14.677], [3.78, 4.45, 5.337], [2.109, 9.531, 5.476], [1.842, 8.138, 6.317], [5.511, 2.351, 7.99], [5.967, 4.386, 14.434], [2.535, 3.349, 7.29], [4.111, 5.93, 5.987], [8.756, 3.85, 10.606], [6.579, 3.515, 7.767], [3.112, 0.445, 13.694], [0.295, 1.574, 10.031], [5.868, 0.841, 11.322], [9.413, 7.914, 13.342], [9.922, 0.311, 12.509], [4.159, 5.885, 7.611], [8.142, 3.76, 7.489], [2.794, 3.078, 8.859], [10.545, 2.738, 14.456], [2.81, 4.749, 11.294], [10.446, 5.144, 12.555], [8.94, 2.442, 6.889], [2.239, 0.499, 6.174], [9.228, 8.556, 6.831], [8.087, 7.658, 6.062], [5.133, 6.892, 8.454], [8.111, 5.044, 6.464], [3.501, 2.99, 6.026], [4.367, 2.756, 9.059], [4.866, 2.257, 6.516], [9.969, 2.76, 10.756], [2.849, 6.98, 5.668], [4.519, 8.307, 14.672], [3.508, 9.333, 8.349], [3.264, 0.193, 7.455], [6.653, 6.576, 8.006], [2.259, 8.384, 7.886], [6.401, 2.096, 13.587], [1.402, 4.7, 12.102], [10.402, 1.274, 13.711], [5.703, 0.101, 9.88], [0.204, 7.961, 6.374], [2.463, 4.401, 9.72], [7.359, 3.595, 11.266], [3.15, 6.352, 11.29], [4.149, 2.534, 15.058], [3.449, 5.428, 14.764], [8.663, 4.085, 9.0], [6.789, 0.78, 12.679], [4.13, 10.142, 9.643], [9.418, 5.231, 11.262], [4.591, 7.034, 11.474], [1.769, 1.945, 9.466], [10.387, 6.624, 13.227], [9.102, 10.183, 6.579], [2.8, 1.732, 5.243], [9.939, 0.973, 8.808], [10.704, 8.356, 23.224], [1.743, 8.774, 16.104], [3.614, 2.676, 18.094], [7.203, 3.108, 23.227], [1.83, 0.461, 19.964], [1.956, 4.402, 23.599], [3.703, 1.633, 21.837], [5.473, 8.254, 19.615], [10.702, 9.608, 21.641], [3.703, 3.107, 23.225], [5.081, 6.354, 14.53], [10.532, 9.639, 19.514], [3.599, 10.59, 18.049], [8.836, 7.001, 18.482], [8.954, 1.963, 23.651], [3.703, 6.884, 21.839], [7.204, 6.883, 21.839], [8.952, 9.652, 23.599], [8.954, 5.771, 22.126], [7.303, 8.348, 17.875], [10.704, 6.886, 21.835], [1.952, 1.961, 23.649], [1.948, 1.388, 18.13], [6.349, 2.503, 16.405], [2.166, 1.042, 16.072], [10.68, 4.417, 19.461], [3.704, 8.357, 23.226], [5.453, 1.961, 23.65], [1.778, 8.404, 19.45], [1.496, 5.881, 16.344], [10.703, 1.634, 21.838], [7.274, 5.665, 18.14], [3.688, 7.938, 17.777], [5.454, 7.211, 23.651], [5.497, 6.815, 18.139], [7.202, 9.607, 21.642], [10.702, 4.358, 21.644], [5.373, 0.273, 19.917], [7.215, 9.677, 19.519], [5.388, 1.371, 17.952], [7.205, 8.356, 23.226], [5.359, 10.397, 16.359], [8.916, 5.563, 20.073], [5.449, 4.402, 23.599], [8.95, 4.403, 23.601], [10.63, 0.477, 17.881], [7.204, 1.634, 21.839], [8.934, 3.241, 18.871], [8.956, 7.211, 23.651], [5.453, 0.521, 22.126], [6.05, 6.92, 16.17], [8.956, 0.306, 20.068], [3.703, 4.357, 21.641], [3.934, 4.218, 19.48], [7.331, 4.205, 19.524], [1.952, 0.521, 22.124], [1.174, 3.233, 18.22], [5.453, 5.771, 22.126], [5.452, 9.651, 23.599], [8.952, 0.522, 22.126], [7.203, 4.356, 21.643], [2.085, 5.141, 19.967], [3.71, 9.26, 19.535], [1.951, 9.652, 23.597], [7.258, 0.681, 18.184], [8.915, 8.312, 19.916], [3.703, 9.606, 21.642], [10.703, 3.107, 23.227], [1.593, 7.421, 17.606], [1.952, 5.772, 22.126], [1.952, 7.211, 23.651], [8.59, 10.591, 15.924], [5.746, 3.014, 19.296], [8.807, 1.786, 17.366], [8.397, 7.9, 12.069], [2.632, 4.285, 16.266], [5.841, 4.076, 12.345], [4.396, 9.61, 13.218], [10.491, 9.95, 15.786], [3.644, 9.356, 16.205], [7.866, 7.651, 10.083], [1.721, 2.864, 14.396], [9.978, 2.562, 15.91], [5.43, 5.54, 19.972], [6.85, 9.15, 15.664], [9.951, 3.995, 13.609], [4.067, 5.304, 17.794], [5.571, 6.246, 12.523], [3.987, 3.882, 11.876], [8.782, 8.081, 14.81], [6.362, 10.011, 13.56], [10.246, 9.34, 13.165]]}, "run_times": ["melt and quench of 2 cells with the learned potential PET-MAD, 64 runs (164 atoms): 2,116 to 5,305 s each on 4 vCPUs (AMD EPYC, Intel Xeon).", "r²SCAN relaxation, 128 runs (164 atoms): 418 to 20,547 s each on 16 vCPUs (AMD EPYC, Intel Xeon).", "HSE06 single point, 4 runs (164 atoms): 503 to 865 s each on 16 vCPUs (AMD EPYC, Intel Xeon)."]}